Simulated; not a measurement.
{"formula": "AgIO3", "space_group": "Pbca", "property": "effective masses", "method": {"name": "r²SCAN+rVV10 without spin–orbit coupling or phonons, as the bare bands' conductivity masses, averaged over each edge's carriers at 300 K", "program": "The DFT code and BoltzTraP2 26.3.1", "known_error": "We have no test on bands as narrow as its holes', whose masses depend strongly on the functional, and whose real carriers often hop as small polarons, while in our tests the electrons' masses of 12 semiconductors were 8% off HSE06's."}, "notes": ["The layers lie in the ab plane.", "A carrier's mass is the harmonic mean over directions.", "The distance to the next band is the least at one k-point, among the states within 0.1 eV of the edge.", "Spin–orbit coupling on its heavy atoms can change the masses markedly.", "Coordinates of k are in the reciprocal axes of the conventional cell.", "The remaining notes are on the crystal's structure and ground state.", "r²SCAN+rVV10 puts Cu's and Ag's filled d levels too high, so such a compound's gap is typically 0.8 to 1.5 eV too narrow, and can close."], "structure": {"cell": {"a": 5.367, "b": 7.411, "c": 15.127}, "sites": [["Ag", "8c", 0.2398, 0.1542, 0.2109], ["I", "8c", 0.2243, 0.5969, 0.9189], ["O", "8c", 0.0134, 0.7099, 0.4137], ["O", "8c", 0.0164, 0.5777, 0.0878], ["O", "8c", 0.1718, 0.0968, 0.8037]], "relaxed_in": "r²SCAN+rVV10", "starting_structure": "a measured one from the Crystallography Open Database"}, "values": {"electron_mass_mₑ": 1.1, "electron_masses_by_direction_mₑ": {"along c": 0.76, "along a": 1.1, "along b": 1.9}, "electron_mass_within_layers_mₑ": 1.4, "electron_density_of_states_mass_mₑ": 1.1, "effective_density_of_conduction_states_at_300_K_per_cm3": 3e+19, "conduction_bottom_at": "Γ", "distance_to_the_next_conduction_band_eV": 0.27, "hole_mass_mₑ": 5.0, "hole_masses_by_direction_mₑ": {"along a": 3.4, "along b": 5.0, "along c": 10}, "hole_mass_within_layers_mₑ": 4.0, "hole_density_of_states_mass_mₑ": 7.0, "effective_density_of_valence_states_at_300_K_per_cm3": 4.6e+20, "valence_top_at": "near k = (0, 0.27, 0)", "distance_to_the_next_valence_band_eV": 0.0}, "ground_state": {"method": "r²SCAN+rVV10", "program": "dft", "energy_above_hull_meV_per_atom": 0, "magnetic_order": "none"}, "notes_on_the_results": {"notes": ["The remaining notes are on the crystal's structure and ground state.", "Its volume ends 6% smaller than in the measured structure from which it began. The calculation leaves out thermal and zero-point expansion.", "The crystal's relaxation began in space group Pca2_1 with 40 atoms in the primitive cell, and ended within 0.03 Å of the higher symmetry of space group Pbca."]}, "run_times": {"this_property": ["r²SCAN+rVV10 single point with band energies, 6 runs (40 atoms, 18 k-points): from 27 s (bands at 27 k-points) to 4.5 min (bands at 320 k-points) on 16 vCPUs (AMD EPYC), summing to 17 min.", "BoltzTraP2, band interpolation and Boltzmann transport (40 atoms, 12 bands, 536 irreducible k-points): 20 s on 4 vCPUs (AMD EPYC).", "Together these used 4.6 vCPU-hours."]}}